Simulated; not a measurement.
{"formula": "CsK2", "space_group": "P6_3/mmc", "property": "surface energy and work function", "of": {"face": "(0 0 0 1)", "termination": "half a plane of K, with Cs at 0.94 Å beneath it as cut"}, "method": {"name": "r²SCAN on a slab", "program": "dft", "known_error": "In our r²SCAN tests, work functions were 0.2 eV too low on average and up to 0.7 (37 faces of 16 crystals), and five elements' mean surface energies within 21% of measurement; compounds' are untested."}, "notes": ["The surface stress is rough: in our test on one face of a metal, it went from 0.8 to 1.9 N/m with the mesh and the thickness.", "The cut leaves half of one plane on each side, and a face that ends in a whole plane can have very different values.", "The cut breaks 4.1 Cs–Cs (5.64 Å) and 4.1 K–K (4.64 Å) bonds per nm², for the two new faces together.", "The slab is bare and stoichiometric. A learned potential (PET-OMat) chose its cut and starting positions, from which r²SCAN relaxed it. A reconstruction may have been missed, and no other thickness was tried."], "caution": "Some of these results are doubtful; see the notes after them.", "values": {"surface_energy_J_per_m2": 0.11, "work_function_eV": 1.96, "tensile_surface_stress_averaged_over_directions_N_per_m": 0.0, "outer_atoms_move_out_from_slab_middle_A": {"K": -0.14}}, "structure": {"cell": {"a": 9.207, "c": 15.131}, "sites": [["Cs", "4f", "1/3", "2/3", 0.0623], ["K", "2a", 0, 0, 0], ["K", "6h", 0.8312, 0.6624, 0.25]], "relaxed_in": "r²SCAN", "starting_structure": "a measured one from the Crystallography Open Database", "slab": {"atoms": 24, "thickness_A": 15.1, "surface_cell": {"a": 9.21, "b": 15.95, "gamma": 90.0}}}, "ground_state": {"method": "r²SCAN", "program": "dft", "energy_above_hull_meV_per_atom": 1, "magnetic_order": "none"}, "notes_on_the_results": {"notes": ["The surface energy is so low that long-range dispersion forces, which r²SCAN lacks, may add much to it.", "The atoms of so soft a crystal can stay where the learned potential left them, with forces under the limit, so the outer atoms' moves are unsure.", "Another cut of this face gives 0.1 J/m², as the mean of its two sides.", "Another cut of this face gives 0.12 J/m², as the mean of its two sides.", "The remaining notes are on the crystal's structure and ground state.", "Its volume ends 6% larger than in the measured structure from which it began, which is beyond the usual error."]}, "run_times": {"this_property": ["The learned potential PET-OMat, first guess at the structure, which DFT may not use (12 atoms): 8 s on 4 vCPUs (AMD EPYC).", "The learned potential PET-OMat, screening and relaxations of candidate slabs, 3 runs (at most 112 atoms): from 25 s (1 face) to 2.8 min (12 faces) on 16 vCPUs (AMD EPYC), summing to 3.9 min.", "r²SCAN relaxation in a fixed cell, 8 runs (cell with vacuum, 4 steps): from 24 s (12 atoms, 16 k-points) to 4.8 min (48 atoms, 6 k-points) on 16 vCPUs (Intel Xeon), summing to 15 min.", "r²SCAN single point, 11 runs: from 11 s (12 atoms, 180 k-points) to 3.8 min (48 atoms, 12 k-points, cell with vacuum) on 16 vCPUs, summing to 18 min.", "r²SCAN single point, 2 runs (12 atoms, 36 k-points, cell with vacuum): 72 s to 1.7 min each on 4 vCPUs (Intel Xeon).", "Together these used 10 vCPU-hours.", "These runs were for 8 cuts of its faces together."]}}